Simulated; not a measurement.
{"formula": "Co(C10H12S4)[C2H10B9(OH)](C2H11B9)", "space_group": "P1", "property": "a calculation that gave no result", "of": {"calculation": "magnetocrystalline anisotropy", "settings": {"functional": "r2SCAN", "self-consistent": false}}, "method": {"name": "magnetocrystalline anisotropy, for the crystal as relaxed in r²SCAN+rVV10", "program": "dft"}, "notes": ["The remaining notes are on the crystal's structure and ground state.", "r²SCAN+rVV10 can choose the wrong magnetic order, or give one to a crystal that really has none."], "caution": "The crystal's structure or ground state is in some doubt; see the notes after the results.", "structure": {"cell": {"a": 6.908, "b": 9.574, "c": 10.955, "alpha": 73.13, "beta": 84.73, "gamma": 76.43}, "sites": [["Co", "1a", -0.0021, -0.0002, 0.0018], ["H", "1a", 0.0238, 0.2077, 0.2909], ["H", "1a", 0.0646, 0.3073, 0.639], ["H", "1a", 0.1079, 0.6076, 0.6002], ["H", "1a", 0.1464, 0.6942, 0.1027], ["H", "1a", 0.1613, 0.8875, 0.4674], ["H", "1a", 0.1726, 0.1859, 0.0516], ["H", "1a", 0.2357, 0.8285, 0.883], ["H", "1a", 0.2853, 0.9946, 0.6444], ["H", "1a", 0.243, 0.3062, 0.4447], ["H", "1a", 0.2725, 0.1025, 0.847], ["H", "1a", 0.2872, 0.4423, 0.6008], ["H", "1a", 0.3239, 0.6173, 0.5022], ["H", "1a", 0.3778, 0.9238, 0.049], ["H", "1a", 0.4093, 0.7128, 0.2851], ["H", "1a", 0.4261, 0.0308, 0.2408], ["H", "1a", 0.3987, 0.1462, 0.4128], ["H", "1a", 0.4887, 0.2416, 0.5031], ["H", "1a", 0.5141, 0.7645, 0.4895], ["H", "1a", 0.5583, 0.1117, 0.0524], ["H", "1a", 0.6212, 0.8482, 0.5824], ["H", "1a", 0.5762, 0.9821, 0.7461], ["H", "1a", 0.6192, 0.3033, 0.7019], ["H", "1a", 0.677, 0.3899, 0.4876], ["H", "1a", 0.7069, 0.8625, 0.1626], ["H", "1a", 0.7263, 0.5593, 0.384], ["H", "1a", 0.7572, 0.6836, 0.5485], ["H", "1a", 0.7348, 0.9912, 0.3753], ["H", "1a", 0.7516, 0.2036, 0.1143], ["H", "1a", 0.8399, 0.7772, 0.96], ["H", "1a", 0.8542, 0.1128, 0.5342], ["H", "1a", 0.8922, 0.3875, 0.3877], ["H", "1a", 0.9118, 0.3082, 0.8908], ["H", "1a", 0.9803, 0.6775, 0.3715], ["H", "1a", 0.9962, 0.7924, 0.7089], ["B", "1a", 0.0141, 0.7909, 0.3018], ["B", "1a", 0.0023, 0.2024, 0.701], ["B", "1a", 0.0379, 0.0953, 0.262], ["B", "1a", 0.1001, 0.8008, 0.1426], ["B", "1a", 0.1211, 0.911, 0.359], ["B", "1a", 0.1319, 0.0219, 0.6994], ["B", "1a", 0.2617, 0.807, 0.2584], ["B", "1a", 0.2763, 0.9931, 0.2357], ["B", "1a", 0.7257, 0.011, 0.7684], ["B", "1a", 0.7283, 0.0823, 0.903], ["B", "1a", 0.7512, 0.1984, 0.7421], ["B", "1a", 0.8556, 0.9007, 0.1723], ["B", "1a", 0.8729, 0.9712, 0.3043], ["B", "1a", 0.8701, 0.8955, 0.901], ["B", "1a", 0.8743, 0.0912, 0.1472], ["B", "1a", 0.8853, 0.0885, 0.6441], ["B", "1a", 0.9109, 0.1992, 0.8594], ["B", "1a", 0.9623, 0.9037, 0.7419], ["C", "1a", 0.1046, 0.9165, 0.8533], ["C", "1a", 0.1192, 0.0908, 0.1128], ["C", "1a", 0.1275, 0.0867, 0.8305], ["C", "1a", 0.2454, 0.9274, 0.1105], ["C", "1a", 0.2676, 0.5606, 0.5948], ["C", "1a", 0.374, 0.5773, 0.7], ["C", "1a", 0.3968, 0.2568, 0.4227], ["C", "1a", 0.4734, 0.3514, 0.3031], ["C", "1a", 0.4826, 0.5272, 0.9303], ["C", "1a", 0.5046, 0.4785, 0.0617], ["C", "1a", 0.5224, 0.6514, 0.6894], ["C", "1a", 0.6078, 0.7414, 0.5709], ["C", "1a", 0.6211, 0.4264, 0.2906], ["C", "1a", 0.7348, 0.4412, 0.3936], ["O", "1a", 0.5417, 0.1159, 0.965], ["S", "1a", 0.3079, 0.4844, 0.8536], ["S", "1a", 0.3598, 0.3687, 0.1626], ["S", "1a", 0.6277, 0.6387, 0.8311], ["S", "1a", 0.68, 0.523, 0.1365]], "relaxed_in": "r²SCAN+rVV10", "starting_structure": "a measured one from the Crystallography Open Database"}, "ground_state": {"method": "r²SCAN+rVV10", "program": "dft", "energy_above_hull_meV_per_atom": 202, "magnetic_order": "ferromagnetic", "kind_of_order_is_decided_in_this_method": false}, "notes_on_the_results": {"notes": ["The anisotropy is not settled, since in r²SCAN the moments shrink to 0.05 μB or less, from 0.05 in the ground state.", "The remaining notes are on the crystal's structure and ground state.", "Its volume ends 6% smaller than in the measured structure from which it began. The calculation leaves out thermal and zero-point expansion.", "In r²SCAN+rVV10, a gap as narrow as this crystal's is often half the real one, or less."]}, "run_times": {"this_calculation": ["r²SCAN single point with force-theorem magnetic anisotropy, stopped by an error (72 atoms, 24 k-points, spin-polarised): 4.5 min on 16 vCPUs (AMD EPYC).", "r²SCAN single point (72 atoms, 24 k-points, spin-polarised): 1.7 min on 16 vCPUs (Intel Xeon).", "Together these used 1.7 vCPU-hours."]}}